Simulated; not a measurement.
{"formula": "Ni4Pt5", "space_group": "I4/mmm", "property": "band gap", "method": {"name": "HSE06, without phonons or spin–orbit coupling", "program": "dft", "known_error": "In our tests HSE06 closed several narrow gaps, of up to 0.3 eV, and an optical one of 0.75 eV. A zero can also be false where the real crystal has a lower symmetry."}, "notes": ["The remaining notes are on the crystal's structure and ground state.", "r²SCAN can give a metal moments that are too large, or that the real one lacks, and can choose the wrong order."], "structure": {"cell": {"a": 7.958, "c": 3.851}, "sites": [["Ni", "8i", 0.344, 0, 0], ["Pt", "2a", 0, 0, 0], ["Pt", "8h", 0.3288, 0.3288, 0]], "relaxed_in": "r²SCAN", "starting_structure": "a calculated one from the Alexandria database"}, "values": {"band_gap_eV": 0.0}, "ground_state": {"method": "r²SCAN", "program": "dft", "energy_above_hull_meV_per_atom": 52, "band_gap_eV": 0.0, "band_gap_with_spin_orbit_eV": 0.0, "magnetic_order": "ferromagnetic"}, "notes_on_the_results": {"notes": ["Neither spin has a gap at the Fermi level in HSE06.", "The remaining notes are on the crystal's structure and ground state.", "Another structure of this formula, one from Alexandria in space group C2/m, lies 12 meV per atom below the crystal."]}, "run_times": {"this_property": ["HSE06 single point with band energies (9 atoms, 192 k-points, bands at 9 k-points, spin-polarised): 70 s on 16 vCPUs (AMD EPYC).", "HSE06 single point (9 atoms, 192 k-points, spin-polarised): 54 s on 16 vCPUs (AMD EPYC).", "Together these used 33 vCPU-minutes."]}}